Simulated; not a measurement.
{"formula": "La2PtCu2", "space_group": "C2/m", "property": "optical response and colour of a metal", "method": {"name": "r²SCAN", "program": "dft", "known_error": "In our tests on 21 metals, its reflectance near 633 nm missed the measured one by 4 percentage points in the median, but by 19 to 28 in copper, TiN and AuAl₂, and in an earlier test by 38 in VN."}, "notes": ["The spectrum is that of independent particles, without local fields or spin–orbit coupling. The free electrons' damping isn't calculated, but taken as 0.1 eV. The transitions between bands are smeared by 0.1 eV, and their lifetimes, which would smooth peaks and dips, are left out.", "A reflectance is a flat surface's at normal incidence, and the colour is that of its mirror reflection in daylight. They and ε are means over polarisations. The film is free-standing and has that mean ε, and the sunlight is AM1.5G. The sphere is far smaller than the wavelength, and a value for a range is a mean over photon energy. The dip is the lowest clear local minimum from 390 to 750 nm, and its place is only rough.", "r²SCAN puts the filled d bands of Cu too high, so any transitions from them begin too low, in a true metal by some tenths of an eV. r²SCAN misplaces the f levels of La, so the transitions from or to them are unreliable.", "The lowest plasmon is taken as the first energy at which ε₁ rises through zero with an ε₂ under 2, or under 5 if that zero is sharp. The strongest peak of energy loss can lie far higher. Over 8 eV ε₁ often grazes zero, so the plasmon can be many eV wide, and another zero could have counted. Its energy hasn't been tested against measurement."], "values": {"unscreened_plasma_energy_of_free_electrons_eV": 2.93, "least_unscreened_plasma_energy_over_polarisations_eV": 2.63, "polarisation_of_plasmon_and_onset": "in the direction in which the crystal conducts best", "lowest_plasmon_eV": 11.56, "interband_onset_eV": null, "reflectance_percent": {"450 nm": 42, "550 nm": 46, "633 nm": 57, "650 nm": 59}, "permittivity_at_633_nm": {"ε1": -5.5, "ε2": 12}, "dip_in_reflectance": {"wavelength_nm": 490, "reflectance_percent": 41}, "interband_ε2": {"0.5 eV": 89, "0.75 eV": 54, "1 eV": 35, "1.25 eV": 29, "1.5 eV": 23, "2 eV": 11, "3 eV": 12, "5 eV": 6.3}, "plasmonic_quality_−ε1/ε2_at_633_nm": 0.47, "colour_CIELAB": {"L*": 74, "a*": 7, "b*": 6, "C*": 9}, "sunlight_absorbed_by_an_opaque_piece_percent": 41, "daylight_through_a_10_nm_film_percent": 39, "width_of_hyperbolic_range_eV": 0.0, "absorption_of_a_small_sphere_in_water_um2_per_um3": {"400 to 700 nm": 21, "700 to 1350 nm": 5.5}, "mean_interband_ε2_from_800_to_2500_nm": 42}, "structure": {"cell": {"a": 10.782, "b": 4.178, "c": 11.597, "beta": 117.2}, "sites": [["La", "4i", 0.0583, 0, 0.3617], ["La", "4i", 0.1998, 0, 0.1149], ["Pt", "4i", 0.2665, 0, 0.6862], ["Cu", "4i", 0.3791, 0, 0.4215], ["Cu", "4i", 0.488, 0, 0.1073]], "relaxed_in": "r²SCAN", "starting_structure": "a calculated one from the Alexandria database"}, "ground_state": {"method": "r²SCAN", "program": "dft", "energy_above_hull_meV_per_atom": 53, "magnetic_order": "none"}, "notes_on_the_results": {"notes": ["The free electrons' plasma energy is 2.93 eV (3.3 along b, 2.8 at 51° from c and 2.6 at 24° from a). The plasmon is given for light polarised in the direction in which the crystal conducts best. That polarisation's ε₁ first rises through zero at 2.59 eV, but with an ε₂ of 11 that is too damped to count as a plasmon. The lowest zero that is sharp, or has little loss, is the plasmon at 11.56 eV.", "Up to 8 eV, the mean ε₂ of the transitions between bands has a local peak of 12 at 3.1 eV. For light polarised in the direction in which the crystal conducts best, the ε₂ of the transitions between bands is already over 1 at 0.3 eV, the lowest energy that is looked at, so no onset is given. A clear window, in which it stays under 1 just above the plasmon, is looked for only where the plasmon lies under 5 eV.", "At 633 nm, depending on the polarisation, the reflectance runs from 53 to 61%, a contrast of 8 points.", "The absorption of a small sphere of it in water has no strong, clear peak between 0.5 and 5 eV, but rises to 82 μm² per μm³ by 5 eV. The sphere's plasmon needs ε₁ near −3.5 and a small ε₂.", "From 2.80 eV to 3.90 eV, ε₁ is negative for one polarisation and positive for another, and that is the widest of several such stretches. But to count as hyperbolic it has to be larger in size than ε₂ in both, and no such range is 0.05 eV wide. Within that stretch it comes nearest at 3.20 eV, where ε is −2.0 + 12i at 44° from a and 2.2 + 13i at 17° from c."]}, "run_times": {"this_property": ["r²SCAN single point with independent-particle optics (10 atoms, 288 k-points, 144-point k-mesh for the optics, 204 bands, k·p interpolation between the k-points): 68 s on 16 vCPUs (AMD EPYC)."]}}